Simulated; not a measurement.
{"formula": "Cu3PS4", "space_group": "Pmn2_1", "property": "point defect", "of": {"defect": "Cl on S's site", "site": ["S", "4b", 0.2372, 0.668, 0.6183]}, "method": {"name": "HSE06 supercell at one k-point, with the atoms held where r²SCAN left them after a search in PBEsol, and corrected for its size", "program": "VASP 6.6.1, with our DFT code for the band gap and the permittivities, and pydefect 0.10.1 for the correction", "known_error": "Twenty donors' levels were 0.13 eV from measured ones on average, but the eight deeper than 0.1 eV were 0.3 off and the worst 1.2."}, "notes": ["Only the nearest neighbours are listed, so longer bonds may be left out.", "The remaining notes are on the crystal's structure and ground state.", "r²SCAN puts Cu's and Ag's filled d levels too high, so such a compound's gap is typically 0.6 to 1.1 eV too narrow, and can close."], "caution": "Some of these results are doubtful; see the notes after them.", "values": {"host_band_gap_eV": 2.24, "stable_charges": [0, -1], "further_charges_may_be_stable": true, "transition_levels": [{"charges": "0/-1", "above_valence_band_eV": 0.92, "below_conduction_band_eV": 1.32}]}, "structure": {"cell": {"a": 7.22, "b": 6.291, "c": 6.038}, "sites": [["Cu", "2a", 0, 0.1514, 0], ["Cu", "4b", 0.2471, 0.3248, 0.4924], ["P", "2a", 0, 0.8256, 0.5027], ["S", "2a", 0, 0.1355, 0.6231], ["S", "2a", 0, 0.8213, 0.158], ["S", "4b", 0.2372, 0.668, 0.6183]], "relaxed_in": "r²SCAN", "starting_structure": "a measured one from the Crystallography Open Database"}, "ground_state": {"method": "r²SCAN", "program": "our DFT code", "energy_above_hull_meV_per_atom": 0, "magnetic_order": "none"}, "notes_on_the_results": {"notes": ["Charges from +1 to −1 were calculated, in a supercell of 64 atoms whose images lie 11.3 Å apart. There, at one mean-value k-point, away from Γ, VASP relaxed eleven defect structures with PBEsol, and then, with r²SCAN, the best at each charge that the defect held. A relaxation stops, often at its first step in the second functional, once it is predicted to gain under 4 meV more in the first or 8 meV in the second, and that gain is counted. One that runs out of steps may have up to 50 meV left. The size correction (after Kumagai and Oba) uses a static permittivity of 9.6 to 10.2 by axis. Of three sites it is on the one that is lowest at a charge of +1, by 0.13 and 0.16 eV in PBEsol. Its other charges were started only there, and on another site its levels may differ.", "VASP then ran HSE06 on four of the defect's structures and on the perfect cell, with the atoms held. Those are the states that were stable in r²SCAN or might become so, and the hybrid hasn't tested any other charge. The valence-band top is the perfect cell's highest level, moved by r²SCAN's step from its k-point to the true top, and the gap of 2.2 eV is HSE06's by our DFT code.", "A charge of +1 isn't counted, since its last carriers may belong to the host, and stay near the defect only in so small a cell. But it may be a real state of the defect.", "As the Fermi level rises through the gap, the defect's charge seems to go from +1 to 0, then −1. (+1/0) isn't settled, and came out 0.49 eV above the valence-band top and 1.75 eV below the conduction-band bottom. (0/−1) lies 0.92 eV above the valence-band top and 1.32 eV below the conduction-band bottom.", "Counting from the valence-band top, the study from r²SCAN's energies, in the same gap, has (0/−1) at 1.12 eV. Not all of that study's levels are settled.", "At a charge of +1, it has 3 Cu at 2.34 to 2.52 Å and 1 P at 2.63 Å, where S had 1 P at 2.10 Å and 3 Cu at 2.26 to 2.32 Å. At a charge of 0, with one unpaired electron, it has 3 Cu at 2.32 to 2.38 Å, where S had 1 P at 2.10 Å and 3 Cu at 2.26 to 2.32 Å, and lies 0.6 Å off the site. At a charge of −1, it has 3 Cu at 2.33 to 2.38 Å, where S had 1 P at 2.10 Å and 3 Cu at 2.26 to 2.32 Å, and lies 0.9 Å off the site."]}, "run_times": {"this_property": ["Our DFT code, r²SCAN single point (16 atoms, 36 k-points): 8 s on 4 vCPUs (AMD EPYC).", "Our DFT code, HSE06 single point with band energies (16 atoms, 54 k-points, bands at 3 k-points): 85 s on 16 vCPUs (AMD EPYC).", "Our DFT code, r²SCAN single point with band energies (16 atoms, 64 k-points, bands at 4 k-points): 13 s on 4 vCPUs (AMD EPYC).", "Our DFT code, r²SCAN DFPT Γ-point phonons, permittivity and Born charges with their ground state (16 atoms, 96 k-points, further k-points of its own for the field's response): 80 s on 16 vCPUs (AMD EPYC).", "pydefect, finite-size charge corrections, 15 runs: 2 to 4 s each on 4 vCPUs, summing to 36 s.", "Its runs, timed or not, include those on the perfect crystal, and the semilocal search for the defect's structures."]}}